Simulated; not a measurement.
{"formula": "Y8P3Te4S", "space_group": "R-3m", "property": "Bader charges", "method": {"name": "r²SCAN+rVV10, with Bader's analysis of the density", "program": "our DFT code", "known_error": "In our tests on over 100 crystals, our DFT code's and VASP's mean charges of an element differed by 0.01 e in the median, and by about 0.3 e at most, in perchlorates, where our DFT code's match a calculation with all the electrons."}, "notes": ["A Bader charge is not an oxidation state: in a salt it's usually smaller, and in an alloy it also counts how the atoms share the space.", "Our own script averages the atoms' charges, and gives any maximum of the density on a bond between two like atoms of a non-metal or metalloid to those atoms.", "Electrons between the atoms, as in an electride, count as an atom's unless the density has a maximum there.", "The values leave out spin–orbit coupling."], "values": {"mean_charges_e": {"Y": 1.73, "P": -2.14, "Te": -1.42, "S": -1.71}, "mean_basin_volumes_Å3": {"Y": 16.0, "P": 31.3, "Te": 39.1, "S": 28.6}}, "structure": {"cell": {"a": 8.191, "c": 21.029}, "sites": [["Y", "6c", 0, 0, 0.2366], ["Y", "18h", 0.1647, 0.8353, 0.097], ["P", "9d", 0.5, 0, 0.5], ["Te", "3a", 0, 0, 0], ["Te", "9e", 0.5, 0, 0], ["S", "3b", 0, 0, 0.5]], "relaxed_in": "r²SCAN+rVV10", "starting_structure": "a calculated one from the Alexandria database"}, "ground_state": {"method": "r²SCAN+rVV10", "program": "our DFT code", "energy_above_hull_meV_per_atom": 14, "magnetic_order": "none"}, "run_times": {"this_property": ["Our DFT code, r²SCAN+rVV10 single point with Bader charges (16 atoms, 8×8×8 k-mesh): 22 s on 16 vCPUs (AMD EPYC)."]}}